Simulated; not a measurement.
{"formula": "SrNi4O8", "space_group": "R-3m", "property": "altermagnetism and spin splitting", "method": {"name": "r²SCAN+U (U = 2.4 eV on Ni)", "program": "dft", "known_error": "Its classing of a given order agreed with a second analysis for all 137 antiferromagnets in our tests, so it is as sure as the calculated order and structure."}, "notes": ["The remaining notes are on the crystal's structure and ground state.", "In our tests on oxides of divalent Mn or Ni, the gap in r²SCAN with a U was mostly too narrow, by up to 1.8 eV.", "r²SCAN+U can choose the wrong magnetic order, or give one to a crystal that really has none."], "caution": "The crystal's structure or ground state is in some doubt; see the notes after the results.", "structure": {"cell": {"a": 5.667, "c": 17.921}, "sites": [["Sr", "3a", 0, 0, 0], ["Ni", "3b", 0, 0, 0.5], ["Ni", "9d", 0.5, 0, 0.5], ["O", "6c", 0, 0, 0.2199], ["O", "18h", 0.1562, 0.8438, 0.1114]], "relaxed_in": "r²SCAN+U (U = 2.4 eV on Ni)", "starting_structure": "a calculated one from the Materials Project"}, "values": {"is_altermagnet": false, "largest_spin_moment_within_a_sphere_μB": 1.68}, "ground_state": {"method": "r²SCAN+U", "program": "dft", "energy_above_hull_meV_per_atom": 37, "magnetic_order": "antiferromagnetic"}, "notes_on_the_results": {"notes": ["In the calculated order, spins are opposed in 2/3 of the Ni1–Ni1 pairs at 5.67 Å and in 1/3 at 6.81 Å. An element's sites are numbered as they come in the structure. The real crystal's pattern can be another.", "It isn't an altermagnet, since a translation takes one spin's atoms to the other's, which makes the two spins' bands the same at every k-point. None of the orders that were searched is one.", "The remaining notes are on the crystal's structure and ground state.", "Learned potentials relaxed some other structures of this formula and put them higher, and DFT didn't calculate them, so one may still be lower."]}}